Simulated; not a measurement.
{"formula": "Mn2Pd8S", "space_group": "P4/mmm", "property": "optical response and colour of a metal", "method": {"name": "r²SCAN", "program": "dft", "known_error": "In our tests on 21 metals, its reflectance near 633 nm missed the measured one by 4 percentage points in the median, but by 19 to 28 in copper, TiN and AuAl₂, and in an earlier test by 38 in VN."}, "notes": ["The spectrum is that of independent particles, without local fields or spin–orbit coupling. The free electrons' damping isn't calculated, but taken as 0.1 eV. The transitions between bands are smeared by 0.1 eV, and their lifetimes, which would smooth peaks and dips, are left out.", "A reflectance is a flat surface's at normal incidence, and the colour is that of its mirror reflection in daylight. They and ε are means over polarisations. The film is free-standing and has that mean ε, and the sunlight is AM1.5G. The sphere is far smaller than the wavelength, and a value for a range is a mean over photon energy.", "These are the figures of the magnetic order that is given, and can change much with that order. The plasma energy and colour can be far off if the moments are false.", "The lowest plasmon is taken as the first energy at which ε₁ rises through zero with an ε₂ under 2, or under 5 if that zero is sharp.", "The remaining notes are on the crystal's structure and ground state.", "r²SCAN can give a metal moments that are too large, or that the real one lacks, and can choose the wrong order."], "structure": {"cell": {"a": 3.922, "c": 10.745}, "sites": [["Mn", "2g", 0, 0, 0.3227], ["Pd", "2e", 0, 0.5, 0.5], ["Pd", "2h", 0.5, 0.5, 0.318], ["Pd", "4i", 0, 0.5, 0.1362], ["S", "1c", 0.5, 0.5, 0]], "relaxed_in": "r²SCAN", "starting_structure": "a guess, made by putting other elements into another crystal's structure, and relaxing or resizing it with learned potentials"}, "values": {"unscreened_plasma_energy_of_free_electrons_eV": 3.85, "least_unscreened_plasma_energy_over_polarisations_eV": 3.66, "polarisation_of_plasmon_and_onset": "along c", "lowest_plasmon_eV": null, "interband_onset_eV": null, "reflectance_percent": {"450 nm": 58, "550 nm": 56, "633 nm": 56, "650 nm": 56}, "permittivity_at_633_nm": {"ε1": -1.6, "ε2": 21}, "interband_ε2": {"0.5 eV": 67, "0.75 eV": 52, "1 eV": 37, "1.25 eV": 35, "1.5 eV": 29, "2 eV": 21, "3 eV": 12, "5 eV": 5.6}, "plasmonic_quality_−ε1/ε2_at_633_nm": 0.07, "colour_CIELAB": {"L*": 80, "a*": -1, "b*": -1, "C*": 1}, "sunlight_absorbed_by_an_opaque_piece_percent": 39, "daylight_through_a_10_nm_film_percent": 21, "width_of_hyperbolic_range_eV": 0.0, "absorption_of_a_small_sphere_in_water_um2_per_um3": {"400 to 700 nm": 15, "700 to 1350 nm": 4.8}, "mean_interband_ε2_from_800_to_2500_nm": 42}, "ground_state": {"method": "r²SCAN", "program": "dft", "energy_above_hull_meV_per_atom": 1, "magnetic_order": "ferromagnetic"}, "notes_on_the_results": {"notes": ["The free electrons' plasma energy is 3.85 eV (3.7 across c and 4.2 along c). The plasmon is given for light polarised along c, where the crystal conducts best. That polarisation's ε₁ first rises through zero at 0.99 eV, but with an ε₂ of 35 that is too damped to count as a plasmon. That polarisation has no plasmon up to 24 eV.", "For light polarised along c, the ε₂ of the transitions between bands is already over 1 at 0.3 eV, the lowest energy that is looked at, so no onset is given.", "At 633 nm, depending on the polarisation, it reflects 57% across c and 54% along c, a contrast of 3 points.", "The absorption of a small sphere of it in water has no strong, clear peak between 0.5 and 5 eV, but rises to 92 μm² per μm³ by 5 eV. The sphere's plasmon needs ε₁ near −3.5 and a small ε₂.", "From 2.07 eV to 2.33 eV, ε₁ is negative for one polarisation and positive for another, and that is the widest of several such stretches. But to count as hyperbolic it has to be larger in size than ε₂ in both, and no such range is 0.05 eV wide. Within that stretch it comes nearest at 2.20 eV, where ε is −3.3 + 21i across c and 1.2 + 20i along c."]}, "run_times": {"this_property": ["r²SCAN single point with independent-particle optics (11 atoms, 648 k-points, 324-point k-mesh for the optics, 197 bands, k·p interpolation between the k-points, spin-polarised): 78 s on 16 vCPUs (AMD EPYC)."]}}